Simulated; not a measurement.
{"formula": "La2Au4InSn3", "space_group": "P-4m2", "property": "Mössbauer parameters", "of": {"nucleus": "197Au"}, "method": {"name": "r²SCAN", "program": "dft", "known_error": "Those of linear gold(I) were 11 to 38% too small, and those of square-planar gold(III) up to 1.9 mm/s off, most of all where the measured one is near zero."}, "notes": ["Spin–orbit coupling is left out, which can move the gradients at and beside Au, In and Sn. In our tests it moved some heavy elements' by next to nothing, and Bi's in Bi₂Se₃ by over half.", "The line was fitted to shifts from −1.47 to +2.45 mm/s, so one outside that range may be further off."], "structure": {"cell": {"a": 4.636, "c": 11.303}, "sites": [["La", "2g", 0, 0.5, 0.2355], ["Au", "1a", 0, 0, 0], ["Au", "1b", 0.5, 0.5, 0], ["Au", "2g", 0, 0.5, 0.6356], ["In", "1c", 0.5, 0.5, 0.5], ["Sn", "1d", 0, 0, 0.5], ["Sn", "2g", 0, 0.5, 0.8691]], "relaxed_in": "r²SCAN", "starting_structure": "a calculated one from the Alexandria database"}, "values": {"sites": {"Au1": {"isomer_shift_mm_per_s": null, "quadrupole_splitting_mm_per_s": -1.58, "Vzz_1e21_V_per_m2": -14.9, "asymmetry": 0, "Vzz_axis": "along c"}, "Au2": {"isomer_shift_mm_per_s": null, "quadrupole_splitting_mm_per_s": -1.53, "Vzz_1e21_V_per_m2": -14.5, "asymmetry": 0, "Vzz_axis": "along c"}, "Au3": {"isomer_shift_mm_per_s": null, "quadrupole_splitting_mm_per_s": -0.37, "Vzz_1e21_V_per_m2": -3.29, "asymmetry": 0.59, "Vzz_axis": "along c (towards a neighbouring Sn)"}}}, "ground_state": {"method": "r²SCAN", "program": "dft", "energy_above_hull_meV_per_atom": 0, "magnetic_order": "none"}, "notes_on_the_results": {"notes": ["The parameters are for atoms at rest. Velocities are for the γ ray of 77.3 keV. The splitting has the sign of eQVzz, for the ground level's tabulated quadrupole moment Q of +547 mb (Stone, IAEA, INDC(NDS)-0833, 2021). A site's number counts its element's sites in the structure's order.", "At Au1 the isomer shift comes out as +2.46 mm/s.", "At Au2 the isomer shift comes out as +2.46 mm/s.", "At Au3 the isomer shift comes out as +3.46 mm/s.", "By Löwdin's projections in the DFT code, Au1's d orbitals hold 9.64 electrons, and dxy + dx²−y² − (dxz + dyz)/2 − dz² is +0.03, with z along the axis of Vzz; Au2's d orbitals hold 9.64 electrons, and dxy + dx²−y² − (dxz + dyz)/2 − dz² is +0.02, with z along the axis of Vzz; Au3's d orbitals hold 9.60 electrons, and dxy + dx²−y² − (dxz + dyz)/2 − dz² is 0.00, with z along the axis of Vzz. These counts move charge from anions to cations, so they compare only between sites with like neighbours, and to about 0.03 electron. A positive imbalance makes Vzz more positive, but uneven p orbitals, which aren't counted, often outweigh it.", "The isomer shift is against a source in Pt, from the density at the nucleus by a straight line that is fitted to the measured shifts of 12 sites. It misses those by nearly a fifth of their range, so the shift isn't given as a value."]}, "run_times": {"this_property": ["r²SCAN single point with electric field gradients (10 atoms, 1,620 k-points): 4.5 min on 4 vCPUs (Intel Xeon).", "r²SCAN single point with electric field gradients on a coarser k-mesh as a check (10 atoms, 768 k-points): 2.0 min on 4 vCPUs (Intel Xeon).", "r²SCAN single point (10 atoms, 384 k-points): 45 s on 4 vCPUs (AMD EPYC).", "Together these used 29 vCPU-minutes."]}}